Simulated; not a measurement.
{"formula": "NH4H2PO3", "space_group": "P2_1/c", "property": "band gap under pressure", "method": {"name": "r²SCAN+rVV10, from cells of slightly less and more volume with the shape and atoms relaxed, at 0 K", "program": "dft", "known_error": "In our tests of r²SCAN on nine mostly stiff crystals without moments, the gap's dE/d ln V was on average 1.0 eV from the measured one and its dE/dP 7 meV per GPa, though a soft crystal's error per GPa can be many times that."}, "notes": ["Its molecules, chains or layers are only weakly bound to one another, so the modulus, and any slope per GPa, is rough.", "The remaining notes are on the crystal's structure and ground state.", "In a crystal of molecules, the gap in r²SCAN+rVV10 was typically 35 to 45% narrower than by G₀W₀ in our tests."], "values": {"gap_slope_with_pressure_meV_per_GPa": 227, "gap_slope_with_log_volume_eV": -4.24, "least_direct_gap_slope_with_log_volume_eV": -4.5, "hydrostatic_bulk_modulus_GPa": 18.7}, "structure": {"cell": {"a": 6.23, "b": 7.864, "c": 8.831, "beta": 121.23}, "sites": [["N", "4e", 0.1032, 0.1299, 0.3815], ["H", "4e", 0.0787, 0.587, 0.1912], ["H", "4e", 0.1292, 0.2428, 0.3341], ["H", "4e", 0.1543, 0.1417, 0.512], ["H", "4e", 0.2174, 0.0404, 0.371], ["H", "4e", 0.3233, 0.7293, 0.9472], ["H", "4e", 0.3275, 0.0643, 0.0958], ["P", "4e", 0.4235, 0.5947, 0.6742], ["O", "4e", 0.2598, 0.7276, 0.5238], ["O", "4e", 0.3026, 0.1032, 0.7678], ["O", "4e", 0.3626, 0.6179, 0.8174]], "relaxed_in": "r²SCAN+rVV10", "starting_structure": "a calculated one from the Materials Project"}, "ground_state": {"method": "r²SCAN+rVV10", "program": "dft", "energy_above_hull_meV_per_atom": 8, "band_gap_eV": 7.17, "magnetic_order": "none"}, "notes_on_the_results": {"notes": ["With 2% less and more volume (steps of 0.02 in ln V), and the shape and atoms relaxed, the pressure changes by +0.40 and −0.34 GPa, which is a bulk modulus of 18.7 GPa. Each 1% of volume changes a by 0.24%, b by 0.51% and c by 0.10%, and the angles too.", "The r²SCAN+rVV10 gap changes by +84 meV when squeezed and by −85 meV when stretched, so dE/d ln V is −4.24 eV and dE/dP is 226.8 meV per GPa.", "The least direct gap changes by +89 meV when squeezed and by −91 meV when stretched, so its dE/d ln V is −4.50 eV and its dE/dP is 240.9 meV per GPa."]}, "run_times": {"this_property": ["r²SCAN+rVV10 relaxation in a fixed cell, 9 runs (44 atoms, 120 k-points): from 6 s (1 step) to 1.8 min (9 steps) on 16 vCPUs, summing to 5.9 min.", "r²SCAN+rVV10 single point with band energies, 3 runs (44 atoms, 24 k-points): from 8 s (bands at 41 k-points) to 13 s (bands at 52 k-points) on 16 vCPUs (Intel Xeon), summing to 31 s.", "Together these used 1.7 vCPU-hours."]}}